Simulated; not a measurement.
{"guest": "I", "face": "tetragonal MoSi₂(110)", "about": "I in place of Mo, from the face inwards. That bears on whether it gathers at the face of a growing film of MoSi2, or is buried in it. The face was cut from the crystal with a = 3.22, c = 7.87 Å, with Mo and Si outermost.", "method": "Plane-wave PAW DFT in VASP 6.6.1, with its usual datasets at 450 eV. rev-vdW-DF2 made the structures, from the proposals of the learned potential PET-MAD. RPBE, BEEF-vdW and r²SCAN+rVV10 are single points on those, with all lengths scaled to each one's own lattice. The face is an ideal one, in a small cell with no other defect, and energies are electronic unless they say otherwise. The slab is Mo18Si36, 11.4 Å thick with its lowest 18 atoms held, in a cell of 0.54 nm² by 24.9 Å. Its k-mesh is 3×3 for structures and 5×5 for energies, which are extrapolated from a Gaussian smearing of 0.2 eV, and have a dipole correction. The slab's runs have no spin, and each state was tested for a magnet from one start in rev-vdW-DF2. Against rev-vdW-DF2's, lengths are +0.5% in RPBE, +0.0% in BEEF-vdW, -0.5% in r²SCAN+rVV10. The guest is counted from HI less ½ H2, in the gas, and the atom that it replaces from solid Mo, which needn't be in equilibrium with this compound.", "search": "One Mo atom was replaced in each of 3 of its planes. At each site, PET-MAD relaxed 32 starts up to 1.5 Å off the site, and DFT the lowest one or two that stayed within 2.4 Å of it and left the other atoms on theirs. Any structure in which whole planes of the film had slid was set aside, even if lower, since these values are for the unfaulted film. The guest may be lower between the atoms, on top of the face, or where a neighbour has filled the site, none of which is sought here, and nor is any barrier.", "known_errors": ["Our check against measurements, mostly quoted ones, had only lone atoms in pure metals, with no halogen and only two on a lattice site. It added the interstitials' zero-point energies. For the deepest H's energy against the enthalpy of solution in the bulk, in 14 cases (H), rev-vdW-DF2 was off by a mean 0.11 eV (24% of their mean size), and by 21% in the changes between them, which met our mark. The first figure is 42% in RPBE, 52% in BEEF-vdW and 23% in r²SCAN+rVV10. For the face's state against the deepest, beside the enthalpy of segregation, in 15 cases (C, S, Si and H), rev-vdW-DF2 was off by a mean 0.29 eV (23% of their mean size), and by 56% in the changes between them, which missed our mark. The first figure is 25% in RPBE, 25% in BEEF-vdW and 30% in r²SCAN+rVV10. Those on a lattice site were off by 0.70 eV (50%) and 0.75 eV (79%), against measurements that we had marked beforehand as weak.", "In random samples, the differences between a case's states and tops moved by a mean 0.01 eV (1% of their mean size) and at most 0.10 eV, in 174 cases, with two more k-points each way in rev-vdW-DF2. Lone atoms' formation energies then moved by a mean 0.01 eV (1% of their mean size) and at most 0.14 eV, in 171 cases. The Bader charges' grid wasn't tested.", "Our DFT code, a second code with its own datasets, differed on the energies between states and tops by a mean 0.02 eV (1% of their mean size) and at most 0.14 eV, in 122 cases, and in r²SCAN+rVV10 by a mean 0.02 eV (1% of their mean size) and at most 0.15 eV, in 122 cases. It didn't repeat the formation energies.", "On lattice sites, a larger slab moved those differences in rev-vdW-DF2 by a mean 0.11 eV (13% of their mean size) and at most 0.53 eV, in 18 cases, and the formation energies by a mean 0.09 eV (5% of their mean size) and at most 0.59 eV, in 20 cases.", "Between the atoms, a larger slab moved those differences in rev-vdW-DF2 by a mean 0.08 eV (4% of their mean size) and at most 0.37 eV, in 9 cases, and the formation energies by a mean 0.05 eV (4% of their mean size) and at most 0.20 eV, in 9 cases.", "With three times the starts, on the same potential, 1 of 119 states and 1 of 15 tops were new or over 0.05 eV lower."], "sites": [{"site_under_the_outermost_atoms_Å": 0.1, "the_guest_lies": "beside or over the vacancy, rather than in it", "formation_energy_eV": {"rev-vdW-DF2": 0.1, "RPBE": 0.87, "BEEF-vdW": 0.52, "r²SCAN+rVV10": 0.52, "range": "0.77 eV, 153% of their mean size", "signs": "agree"}, "energy_over_that_at_4.6_Å_eV": {"rev-vdW-DF2": -7.48, "RPBE": -7.56, "BEEF-vdW": -7.76, "r²SCAN+rVV10": -8.35, "range": "0.87 eV, 11% of their mean size", "signs": "agree"}, "in_rev-vdW-DF2": {"move_off_the_site_Å": 2.02, "height_over_the_clean_face's_outermost_atoms_Å": 1.92, "nearest_neighbours_Å": {"Si": [3.25, 3.25, 3.32, 3.33, 3.39, 3.39]}, "bader_charge_e": -0.38, "largest_move_of_a_film_atom_Å": 0.1, "it_and_its_neighbours_Å": "I 0.00 0.00 1.92; Si -2.58 0.03 -0.05; Si -1.25 -2.26 -0.05; Si -1.26 2.39 0.00; Si 1.44 -2.31 0.00; Si 1.44 2.35 -0.06; Si 2.76 0.06 -0.06"}}, {"site_under_the_outermost_atoms_Å": 2.3, "the_guest_lies": "beside or over the vacancy, rather than in it", "formation_energy_eV": {"rev-vdW-DF2": 5.38, "RPBE": 6.34, "BEEF-vdW": 6.14, "r²SCAN+rVV10": 6.5, "range": "1.12 eV, 18% of their mean size", "signs": "agree"}, "energy_over_that_at_4.6_Å_eV": {"rev-vdW-DF2": -2.2, "RPBE": -2.09, "BEEF-vdW": -2.15, "r²SCAN+rVV10": -2.36, "range": "0.27 eV, 12% of their mean size", "signs": "agree"}, "in_rev-vdW-DF2": {"move_off_the_site_Å": 1.42, "height_over_the_clean_face's_outermost_atoms_Å": -0.88, "nearest_neighbours_Å": {"Mo": [2.59, 2.59], "Si": [2.78, 2.79, 3.0, 3.03, 3.04, 3.05, 3.05, 3.05]}, "bader_charge_e": -0.26, "largest_move_of_a_film_atom_Å": 1.44, "it_and_its_neighbours_Å": "I 0.00 0.00 -0.88; Mo -2.11 -1.26 -0.07; Mo 2.13 1.23 -0.07; Si -0.35 1.78 1.23; Si 0.39 -1.80 1.22; Si -1.34 2.30 -2.27; Si 1.35 -2.33 -2.27; Si 1.43 2.28 -2.31; Si -2.70 -0.09 -2.29; Si -1.40 -2.30 -2.31; Si 2.71 0.06 -2.29"}}, {"site_under_the_outermost_atoms_Å": 4.6, "the_guest_lies": "in the site", "formation_energy_eV": {"rev-vdW-DF2": 7.58, "RPBE": 8.43, "BEEF-vdW": 8.28, "r²SCAN+rVV10": 8.87, "range": "1.29 eV, 16% of their mean size", "signs": "agree"}, "in_rev-vdW-DF2": {"move_off_the_site_Å": 0.78, "height_over_the_clean_face's_outermost_atoms_Å": -3.87, "nearest_neighbours_Å": {"Si": [2.61, 2.64, 2.74, 2.76, 2.76, 2.9, 2.9, 3.0, 3.15], "Mo": [2.77, 2.77]}, "bader_charge_e": -0.37, "largest_move_of_a_film_atom_Å": 0.78, "it_and_its_neighbours_Å": "I 0.00 0.00 -3.87; Si 1.27 -2.20 -4.45; Si 0.65 -1.12 -1.57; Si -0.88 1.52 -1.77; Si 2.64 0.38 -4.57; Si -1.65 -2.10 -4.57; Mo 1.77 1.39 -2.26; Mo -2.09 -0.84 -2.26; Si 1.14 2.58 -4.54; Si -2.81 0.30 -4.54; Si -1.46 2.54 -4.52; Si 0.45 -0.77 -6.90"}}], "doubts": ["Some of these results are doubtful; see the notes after them."], "notes_on_the_results": {"doubts": ["The state at 0.1 Å isn't the lowest that was found. A structure with the guest over 2.4 Å from the site lies 0.31 eV lower, in rev-vdW-DF2 on the structures' mesh, and such structures weren't sought for themselves.", "The state at 2.3 Å has one of the film's atoms 1.4 Å off its site, so its energy includes that rearrangement.", "The state at 2.3 Å isn't the lowest that was found. A structure with one of the film's atoms moved by over 1.5 Å lies 1.95 eV lower, in rev-vdW-DF2 on the structures' mesh, and such structures weren't sought for themselves."]}, "run_times": ["rev-vdW-DF2 single points on a crystal at several volumes in VASP, 2 runs (1 to 3 atoms): 353 to 444 s each on 16 vCPUs (AMD EPYC).", "RPBE single points on a crystal at several volumes in VASP, 2 runs (1 to 3 atoms): 25 to 72 s each on 16 vCPUs (AMD EPYC).", "BEEF-vdW single points on a crystal at several volumes in VASP, 2 runs (1 to 3 atoms): 420 to 454 s each on 16 vCPUs (AMD EPYC).", "r²SCAN+rVV10 single points on a crystal at several volumes in VASP, 2 runs (1 to 3 atoms): 94 to 568 s each on 16 vCPUs (AMD EPYC).", "a search with the learned potential PET-MAD, 4 runs (54 atoms): 50 to 134 s each on 16 vCPUs (AMD EPYC, Intel Xeon).", "rev-vdW-DF2 relaxation of a slab in VASP, with the learned potential PET-MAD choosing the steps, 9 runs (54 atoms): 353 to 1,135 s each on 16 vCPUs (AMD EPYC, Intel Xeon).", "rev-vdW-DF2 single point on a slab in VASP, with Bader's charges by critic2, 8 runs (54 atoms): 416 to 1,614 s each on 16 vCPUs (AMD EPYC, Intel Xeon).", "RPBE, BEEF-vdW and r²SCAN+rVV10 single points on a slab in VASP, 4 runs (54 atoms): 2,159 to 2,971 s each on 16 vCPUs (AMD EPYC, Intel Xeon).", "rev-vdW-DF2 test for spin in VASP, 4 runs (54 atoms): 1,107 to 5,185 s each on 16 vCPUs (AMD EPYC, Intel Xeon).", "rev-vdW-DF2 relaxation of a molecule, and its single points in four functionals, in VASP, 2 runs (2 atoms): 132 to 291 s each on 16 vCPUs (AMD EPYC, Intel Xeon)."]}